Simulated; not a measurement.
{"formula": "Bi(BF4)3", "space_group": "P6_3/m", "property": "point defect", "of": {"defect": "interstitial H"}, "method": {"name": "r²SCAN supercell at one k-point, searched from several starting structures in PBEsol, corrected for its size, and set against HSE06's band edges", "program": "VASP 6.6.1, with our DFT code for the band edges and the permittivity, and pydefect 0.10.1 for the correction"}, "notes": ["Charges from +1 to −1 were calculated, in a supercell of 96 atoms whose images lie 10.6 Å apart. There, at one mean-value k-point, away from Γ, VASP relaxed eleven defect structures with PBEsol, and then, with r²SCAN, the best at each charge that the defect held. A relaxation stops, often at its first step in the second functional, once it is predicted to gain under 4 meV more in the first or 8 meV in the second, and that gain is counted. One that runs out of steps may have up to 50 meV left. The size correction (after Kumagai and Oba) uses a static permittivity of 7.1 to 12.9 by axis.", "The remaining notes are on the crystal's structure and ground state.", "Without spin–orbit coupling, the gap in r²SCAN of a compound of Pb, Bi or Po can be far wider than the real one, as it is in PbTe and Bi₂Te₃.", "With spin–orbit coupling a gap in r²SCAN is usually too narrow, so it needn't be nearer the real one than the gap without."], "caution": "Some of these results are doubtful; see the notes after them.", "values": {"host_band_gap_eV": 7.96, "stable_charges": [1, 0, -1], "transition_levels": [{"charges": "+1/0", "above_valence_band_eV": 5.18, "below_conduction_band_eV": 2.77, "kind": "electron localised at the defect"}, {"charges": "0/-1", "above_valence_band_eV": null, "below_conduction_band_eV": null}], "formation_energy_with_fermi_level_at_valence_band_top_eV": {"+1": -3.68, "0": 1.51, "-1": 7.44}, "formation_energy_with_fermi_level_in_mid_gap_eV": 0.3, "growth_for_these_energies": {"favours_the_defect": "most", "chemical_potentials_from_elements_at_0_K_eV": {"H": -0.71}, "in_equilibrium_with": ["H₂ gas at 1000 K and 1 bar"]}, "unpaired_electrons": {"+1": 0, "0": 1, "-1": 0}, "capture_of_a_carrier": {"charge_before": 0, "captures": "hole", "zero_phonon_line_eV": 5.18, "relaxation_energy_eV": 2.15, "mean_phonon_energy_meV": 59, "huang_rhys_factor": null, "classical_barrier_to_nonradiative_capture_eV": 1.06, "emission_peak_if_radiative_eV": 3.03, "emission_width_at_300_K_eV": 0.93}}, "structure": {"cell": {"a": 8.947, "c": 5.754}, "sites": [["Bi", "2c", "1/3", "2/3", 0.25], ["B", "6h", 0.3836, 0.0923, 0.25], ["F", "6h", 0.0245, 0.4738, 0.25], ["F", "6h", 0.2123, 0.0115, 0.25], ["F", "12i", 0.2018, 0.7456, 0.5515]], "relaxed_in": "r²SCAN", "starting_structure": "a guess, made by putting other elements into another crystal's structure, and relaxing or resizing it with learned potentials"}, "ground_state": {"method": "r²SCAN", "program": "our DFT code", "energy_above_hull_meV_per_atom": 0, "magnetic_order": "none"}, "notes_on_the_results": {"notes": ["Aligned by the mean electrostatic potential, HSE06's valence-band top lies 0.99 eV below r²SCAN's, and its conduction-band bottom 0.28 eV above r²SCAN's, whose gap is 6.68 eV with the supercell's settings. These values leave out spin–orbit coupling, which narrows the ground state's gap by 1.62 eV. Unless it is said below, a deep level stays put while those edges move, so its depth changes by that edge's shift.", "At the level (+1/0) the electron is localised on a single Bi (one with 8 F neighbours). Its energy is taken from the orbital that it fills, in the distorted cell with that orbital empty, since r²SCAN would spread it out, and moves with the conduction-band bottom from r²SCAN to HSE06. The level (0/−1) isn't settled, since if the localised electron comes out too deep, it comes out too near the conduction band. The crossing (+1/−1) doesn't depend on that, and lies 5.56 eV above the valence-band top.", "At a charge of +1, it has 2 F at 1.09 to 1.23 Å. At a charge of −1, it has 1 Bi at 1.82 Å. At a charge of 0 the defect has the localised electron. 81% of its orbital is on one Bi. The Bi's 8 bonds to F, of 2.33 to 2.42 Å, change by between −0.01 and +0.51 Å. The Bi moves 0.31 Å relative to those neighbours.", "At a charge of 0 the defect can capture a hole from the valence-band top, which frees 5.18 eV. The atoms then move, by 8.8 amu^½ Å in mass-weighted distance, and give 2.15 eV to phonons, so the emission peaks at 3.03 eV. Of that relaxation, 0.56 eV is the correction for the cell's size, mostly for the ions' polarisation beyond it. The motion and its forces are only those within the cell. By the forces that set off that motion, the phonons' mean energy is 59 meV, and so the Huang–Rhys factor is 36. That makes the band 0.84 eV wide at half its height in the cold, and 0.93 eV at 300 K. The two states' parabolas cross 1.1 eV up, which is the classical barrier to capture without light. Any error in HSE06's gap passes into these energies. Stiff modes rule the phonons' mean energy, and far softer ones the atoms' motion, so that Huang–Rhys factor can't be trusted. The hole is taken from its band's edge, though by this method it first traps itself in this crystal, by 2.18 eV, which would lower the zero-phonon line by as much. In our tests in GaN, this method's emission peaks were 0.15 to 0.9 eV too low.", "By this method an electron also traps itself in the perfect crystal, by 2.22 eV, so no more than the rest of its depth binds it to the defect.", "These numbers aren't settled, and are only for information. Counted from the valence-band top, the runs put the level (0/−1) at 5.93 eV.", "H₂ is taken as no richer than at 1000 K and 1 bar, and all else is at 0 K. Steam and hydrogen's other gaseous compounds are counted only as solids at 0 K, so in a crystal that hydrogen reduces easily the true formation energy is higher. With the Fermi level less than 3.68 eV above the valence-band top, or less than 0.51 eV below the conduction-band bottom, its energy is below zero, so it would form until it had pushed the Fermi level back.", "The charge 0 may not be stable, since its electron moves with a band edge that may lie far beyond HSE06's. Only its likeliest places were calculated, so a lower one may have been missed. Only the nearest neighbours are listed, so longer bonds may be left out. In such a compound of Bi, HSE06's gap may be too wide as well as too narrow, and the levels' depths err with it. The edges' error also passes into the formation energies of charged states, and of those with a shallow or localised carrier."], "on_the_method": {"known_error": "This sort of defect wasn't checked systematically, but donors' levels deeper than 0.1 eV were 0.4 eV from measured ones on average, and anion vacancies' 0.6 eV; formation energies were 0.5 eV off for Schottky and Frenkel pairs, nearly all in halides, and a like calculation of neutral oxygen vacancies was 0.8 eV off."}}, "run_times": {"this_property": ["Our DFT code, HSE06 single point with band energies (32 atoms, 36 k-points, bands at 1 k-point): 1.9 min on 16 vCPUs (AMD EPYC).", "Our DFT code, r²SCAN single point with band energies (32 atoms, 80 k-points, bands at 4 k-points): 8 s on 16 vCPUs (AMD EPYC).", "Our DFT code, r²SCAN DFPT Γ-point phonons, permittivity and Born charges with their ground state (32 atoms, 36 k-points, further k-points of its own for the field's response): 67 s on 16 vCPUs (AMD EPYC).", "pydefect, finite-size charge corrections, 16 runs: 2 to 4 s each on 4 vCPUs, summing to 40 s.", "Its runs, timed or not, include those on the perfect crystal, and any on an element, but not those behind its hull of competing phases."]}}